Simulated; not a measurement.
{"formula": "Li3Cr4O8", "space_group": "R-3m", "property": "magnetic ground state among collinear orders", "method": {"name": "r²SCAN+U (U = 1 eV on Cr)", "program": "dft", "known_error": "On oxides and halides with a U in our tests, it told rightly whether a magnet has a net moment or is an antiferromagnet in 158 of 184, missed measured ordered moments by 0.3 μB on average, and gave an order to 10 of 11 that really have none. Its competing phases and elements may have used any of our builds. Put on one zero, their energies agreed within 0.13 meV per atom in nine of ten, but about one magnetic run in fifty ended in another state."}, "notes": ["The moments are spins alone, and a site's is that within a sphere whose radius is about 0.4 of its atom's shortest bond.", "A label such as Cr1 counts that element's sites, in the structure's order.", "In our tests on oxides, the gap in r²SCAN with a U missed measured ones by 0.5 eV on average, and was about as often too wide as too narrow."], "caution": "Some of these results are doubtful; see the notes after them.", "structure": {"cell": {"a": 5.794, "c": 14.407}, "sites": [["Li", "9d", 0.5, 0, 0.5], ["Cr", "3a", 0, 0, 0], ["Cr", "9e", 0.5, 0, 0], ["O", "6c", 0, 0, 0.2582], ["O", "18h", 0.1607, 0.8393, 0.0718]], "relaxed_in": "r²SCAN+U (U = 1 eV on Cr)", "starting_structure": "a calculated one from the Materials Project"}, "values": {"magnetic_order": "antiferromagnetic", "kind_of_order_is_decided_in_this_method": true, "net_moment_μB_per_formula_unit": 0.0, "site_moments_μB": {"Cr1": [1.81, -1.81], "Cr2": [2.39, -2.39]}, "list_of_orders": [{"order": "spins opposed in 1/3 of the Cr1–Cr2 pairs at 2.92 Å and half at 5.05 Å", "energy_meV_per_magnetic_atom": -3.1}, {"order": "spins opposed in 1/3 of the Cr1–Cr2 pairs at 2.92 Å and 1/3 at 5.05 Å", "energy_meV_per_magnetic_atom": -3.0}, {"order": "the ground state's order (spins opposed in 1/3 of the Cr1–Cr2 pairs at 2.92 Å and 2/3 at 5.05 Å)", "energy_meV_per_magnetic_atom": -0.4}, {"order": "spins opposed in none of the Cr1–Cr2 pairs at 2.92 Å and half at 5.05 Å", "energy_meV_per_magnetic_atom": -0.2}, {"order": "parallel spins", "energy_meV_per_magnetic_atom": 0}, {"order": "spins opposed in all of the Cr1–Cr2 pairs at 2.92 Å and half at 5.05 Å", "energy_meV_per_magnetic_atom": 41}]}, "ground_state": {"method": "r²SCAN+U", "program": "dft", "energy_above_hull_meV_per_atom": 40}, "notes_on_the_results": {"notes": ["By their coarse meshes of k-points, the list's energies can be several meV off.", "Spins are opposed in 1/3 of the Cr1–Cr2 pairs at 2.90 Å and in 2/3 of the Cr2–Cr2 pairs at 2.90 Å.", "This is the lowest state found from 15 collinear starts. The list's distances and energies, per Cr, are from rougher runs with fewer k-points, on the structure relaxed from parallel spins. With the two compared states relaxed and with the full k-points, this state lies 11.3 meV per Cr below parallel spins. The order that is lowest in the list has no final run to set against this one, so the pattern of the opposed spins is in doubt. The list leaves out further states, from +13.6 up. In the list, the state at −3.0 is a metal.", "In its magnetic order, a distortion shifts atoms by up to 0.03 Å, which is averaged out in the structure that is given.", "The electrons with a U may settle in several states, and this is the lowest that a search found in this cell."]}}